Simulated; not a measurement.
{"formula": "Te2O5", "space_group": "P2_1", "property": "point defect", "of": {"defect": "interstitial H"}, "method": {"name": "r²SCAN supercell at one k-point, searched from several starting structures in PBEsol, corrected for its size, and set against HSE06's band edges", "program": "VASP 6.6.1, with our DFT code for the band edges and the permittivity, and pydefect 0.10.1 for the correction", "known_error": "This sort of defect wasn't checked systematically, but donors' levels deeper than 0.1 eV were 0.4 eV from measured ones on average, and anion vacancies' 0.6 eV; formation energies were 0.5 eV off for Schottky and Frenkel pairs, nearly all in halides, and a like calculation of neutral oxygen vacancies was 0.8 eV off."}, "notes": ["Charges from +1 to −1 were calculated, in a supercell of 56 atoms whose images lie 9.5 Å apart. There, at one mean-value k-point, away from Γ, VASP relaxed twelve defect structures with PBEsol, and then, with r²SCAN, the best at each charge that the defect held. A relaxation stops, often at its first step in the second functional, once it is predicted to gain under 4 meV more in the first or 8 meV in the second, and that gain is counted. One that runs out of steps may have up to 50 meV left. The size correction (after Kumagai and Oba) uses a static permittivity of 8.6 to 18.9 by axis.", "Only its likeliest places were calculated, so a lower one may have been missed. Only the nearest neighbours are listed, so longer bonds may be left out. HSE06 often makes so wide a gap too narrow, by a few tenths of an eV or, in the widest, by over 2 eV, so levels may lie further from one edge or both than is given, and one just inside the true gap may be missed. The edges' error also passes into the formation energies of charged states, and of those with a shallow or localised carrier.", "The remaining notes are on the crystal's structure and ground state.", "The gap in r²SCAN is typically 20 to 30% too narrow, by our tests."], "structure": {"cell": {"a": 5.411, "b": 4.73, "c": 8.029, "beta": 103.83}, "sites": [["Te", "2a", 0.1378, 0, 0.3785], ["Te", "2a", 0.2562, 0.3866, 0.0106], ["O", "2a", 0.0336, 0.6477, 0.0966], ["O", "2a", 0.1223, 0.3467, 0.4885], ["O", "2a", 0.1676, 0.5798, 0.7932], ["O", "2a", 0.333, 0.2078, 0.2238], ["O", "2a", 0.4692, 0.1464, 0.9085]], "relaxed_in": "r²SCAN", "starting_structure": "a measured one from the Crystallography Open Database"}, "values": {"host_band_gap_eV": 3.17, "stable_charges": [1, -1], "transition_levels": [{"charges": "+1/-1", "above_valence_band_eV": 2.25, "below_conduction_band_eV": 0.92}], "formation_energy_with_fermi_level_at_valence_band_top_eV": {"+1": -1.27, "0": 1.39, "-1": 3.21}, "formation_energy_with_fermi_level_in_mid_gap_eV": 0.31, "growth_for_these_energies": {"chemical_potentials_from_elements_at_0_K_eV": {"H": -1.36}, "in_equilibrium_with": ["solid Te₄O₉ from the Materials Project", "solid HTeO₃ from the Materials Project"]}, "capture_of_a_carrier": {"charge_before": -1, "captures": "hole", "zero_phonon_line_eV": 1.82, "relaxation_energy_eV": 1.09, "mean_phonon_energy_meV": 54, "huang_rhys_factor": null, "classical_barrier_to_nonradiative_capture_eV": 0.12, "emission_peak_if_radiative_eV": 0.73, "emission_width_at_300_K_eV": 0.65}}, "ground_state": {"method": "r²SCAN", "program": "our DFT code", "energy_above_hull_meV_per_atom": 0, "magnetic_order": "none"}, "notes_on_the_results": {"notes": ["Aligned by the mean electrostatic potential, HSE06's valence-band top lies 0.56 eV below r²SCAN's, and its conduction-band bottom 0.25 eV above r²SCAN's, whose gap is 2.36 eV with the supercell's settings. These values leave out spin–orbit coupling, which hardly changes the ground state's gap. Unless it is said below, a deep level stays put while those edges move, so its depth changes by that edge's shift.", "The level (+1/−1) takes more than one electron at once (negative U), and there the charge 0 lies 0.42 eV higher.", "At a charge of +1, it has 1 O at 0.96 Å. At a charge of −1, it has 1 O at 0.97 Å, and one O atom has moved 1.0 Å off its site.", "By these energies the crystal can't form from O₂ at 1000 K and 1 bar (−1.10 eV for O), so the growth that needs the least of that gas is taken, whether or not it is the best. From H₂ gas at 1000 K and 1 bar, whatever else that would form, H⁺ costs −1.92 eV with the Fermi level at the valence-band top.", "At a charge of −1 the defect can capture a hole from the valence-band top, which frees 1.82 eV. The atoms then move, by 5.7 amu^½ Å in mass-weighted distance, and give 1.09 eV to phonons, so the emission peaks at 0.73 eV. Of that relaxation, 0.27 eV is the correction for the cell's size, mostly for the ions' polarisation beyond it. The motion and its forces are only those within the cell. By the forces that set off that motion, the phonons' mean energy is 54 meV, and so the Huang–Rhys factor is 20. That makes the band 0.57 eV wide at half its height in the cold, and 0.65 eV at 300 K. The two states' parabolas cross 0.12 eV up, which is the classical barrier to capture without light. Any error in HSE06's gap passes into these energies. This capture is at the level (0/−1), 1.82 eV above the valence-band top and 1.34 eV below the conduction-band bottom. That isn't among the levels above, since the state at a charge of 0 misses being stable by 0.42 eV where it comes nearest. In that state, with one unpaired electron, it has 1 O at 1.00 Å. Stiff modes rule the phonons' mean energy, and far softer ones the atoms' motion, so that Huang–Rhys factor can't be trusted. The hole is taken from its band's edge, though by this method it first traps itself in this crystal, by 0.44 eV, which would lower the zero-phonon line by as much. In our tests in GaN, this method's emission peaks were 0.15 to 0.9 eV too low.", "H is bonded at −1 as it is at +1, so it isn't a hydride there, and the two electrons are on the host.", "Steam and hydrogen's other gaseous compounds are counted only as solids at 0 K, so in a crystal that hydrogen reduces easily the true formation energy is higher. With the Fermi level less than 1.27 eV above the valence-band top its energy is below zero, so it would form until it had pushed the Fermi level back."]}, "run_times": {"this_property": ["Our DFT code, r²SCAN single point (14 atoms, 48 k-points): 6 s on 4 vCPUs (AMD EPYC).", "Our DFT code, HSE06 single point with band energies (14 atoms, 48 k-points, bands at 2 k-points): 53 s on 16 vCPUs (AMD EPYC).", "Our DFT code, r²SCAN single point with band energies (14 atoms, 90 k-points, bands at 4 k-points): 9 s on 4 vCPUs (AMD EPYC).", "Our DFT code, r²SCAN DFPT Γ-point phonons, permittivity and Born charges with their ground state (14 atoms, 80 k-points, 80-point k-mesh for the density and further k-points of its own for the field's response): 26 s on 16 vCPUs (AMD EPYC).", "pydefect, finite-size charge corrections, 13 runs: 2 to 3 s each on 4 vCPUs, summing to 28 s.", "Its runs, timed or not, include those on the perfect crystal, and any on an element, but not those behind its hull of competing phases."]}}